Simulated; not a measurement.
{"formula": "Rb3Sb2Br9", "space_group": "P-3m1", "property": "surface energy and band edges", "of": {"face": "(1 0 -1 1)", "termination": "half a plane of Br, with RbBr at 0.93 Å beneath it as cut"}, "method": {"name": "r²SCAN+rVV10 on a slab, with HSE06 for the band edges that are marked so", "program": "dft", "known_error": "In our tests on ten faces, ionisation energies were on average 0.4 eV off in HSE06 and 0.8 in r²SCAN, and up to 1.1 and 1.7 too low (MgO), and seven faces' affinities 0.3 and 0.4 eV off on average, and up to 0.9 and 1.2; the surface energy is untested."}, "notes": ["The cut leaves half of one plane on each side, and a face that ends in a whole plane can have very different values.", "The cut breaks 13.3 Rb–Br (3.87 to 3.96 Å) and 2.2 Sb–Br (2.90 Å) bonds per nm², for the two new faces together.", "The slab is bare and stoichiometric. A learned potential (PET-OMat) chose its cut and starting positions, from which r²SCAN+rVV10 relaxed it, with its middle held. A reconstruction may have been missed.", "The remaining notes are on the crystal's structure and ground state.", "A real form can lie above another if it is made at high pressure or temperature. DFT can also misrank two forms, as r²SCAN puts rutile above anatase, and hcp Co above bcc.", "The gap of a halide in r²SCAN+rVV10 is typically 25 to 35% too narrow, by our tests.", "With spin–orbit coupling a gap in r²SCAN+rVV10 is usually too narrow, so it needn't be nearer the real one than the gap without."], "caution": "Some of these results are doubtful; see the notes after them.", "structure": {"cell": {"a": 7.736, "c": 9.597}, "sites": [["Rb", "1a", 0, 0, 0], ["Rb", "2d", "1/3", "2/3", 0.3329], ["Sb", "2d", "1/3", "2/3", 0.8072], ["Br", "3e", 0.5, 0, 0], ["Br", "6i", 0.1658, 0.8342, 0.6582]], "relaxed_in": "r²SCAN+rVV10", "starting_structure": "a calculated one from the Materials Project", "slab": {"atoms": 42, "thickness_A": 16.5, "surface_cell": {"a": 7.74, "b": 12.33, "gamma": 71.7}}}, "values": {"surface_energy_J_per_m2": null, "ionisation_energy_eV": 5.57, "electron_affinity_eV": 3.61, "ionisation_energy_hse06_eV": 5.78, "electron_affinity_hse06_eV": 3.45, "gap_at_face_eV": 1.97, "tensile_surface_stress_averaged_over_directions_N_per_m": 0.1, "outer_atoms_move_out_from_slab_middle_A": {"Br": -0.43}}, "ground_state": {"method": "r²SCAN+rVV10", "program": "dft", "energy_above_hull_meV_per_atom": 14, "magnetic_order": "none"}, "notes_on_the_results": {"notes": ["Relaxed in a learned potential, the crystal would itself distort in this face's cell. That may have lowered the surface energy by up to 0.02 J/m², so it isn't given as a value. The slab's free planes may have distorted too, so its other values are less sure.", "The values leave out spin–orbit coupling, which takes the crystal's gap from 1.97 to 1.86 eV, and can move both band edges.", "The remaining notes are on the crystal's structure and ground state.", "The crystal lies 14 meV per atom above another structure of this formula, one from the Materials Project in space group P2_1/c."]}, "run_times": {"this_property": ["The learned potential PET-OMat, first guess at the structure, which DFT may not use (14 atoms): 9 s on 4 vCPUs (AMD EPYC).", "The learned potential PET-OMat, screening and relaxations of candidate slabs, 4 runs (at most 128 atoms): from 2.1 min (1 face) to 8.4 min (13 faces) on 16 vCPUs (Intel Xeon), summing to 16 min.", "r²SCAN+rVV10 single point, 12 runs: from 12 s (28 atoms, 9 k-points, cell with vacuum) to 92 s (70 atoms, 6 k-points, cell with vacuum) on 16 vCPUs, summing to 7.3 min.", "r²SCAN+rVV10 single point, 5 runs: from 23 s (14 atoms, 45 k-points) to 60 s (28 atoms, 4 k-points, cell with vacuum) on 4 vCPUs (Intel Xeon), summing to 3.2 min.", "r²SCAN+rVV10 relaxation in a fixed cell, 8 runs (cell with vacuum): from 26 s (42 atoms, 9 k-points, 6 steps) to 2.2 min (84 atoms, 3 k-points, 7 steps) on 16 vCPUs, summing to 9.5 min.", "r²SCAN+rVV10 single point with band energies, 4 runs (cell with vacuum): from 76 s (42 atoms, 9 k-points, bands at 15 k-points) to 4.1 min (84 atoms, 6 k-points, bands at 10 k-points) on 16 vCPUs (Intel Xeon), summing to 9.5 min.", "r²SCAN+rVV10 single point with band energies (14 atoms, 18 k-points, bands at 1 k-point): 18 s on 4 vCPUs (Intel Xeon).", "HSE06 single point with band energies (14 atoms, 18 k-points, bands at 1 k-point): 9 s on 16 vCPUs (AMD EPYC).", "HSE06 single point, 4 runs (cell with vacuum): from 39 s (28 atoms, 2 k-points) to 2.6 min (56 atoms, 2 k-points) on 16 vCPUs (Intel Xeon), summing to 6.5 min.", "Together these used 13 vCPU-hours.", "These runs were for 4 cuts of its faces together."]}}